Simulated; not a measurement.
{"formula": "Cr3SBr7", "space_group": "P3m1", "property": "band gap", "method": {"name": "HSE06, without phonons or spin–orbit coupling", "program": "dft", "known_error": "In our tests on 44 magnetic insulators of 3d metals, HSE06 missed the measured gap, mostly an edge of absorption, by 0.7 eV on average, and was usually too wide."}, "notes": ["The least direct gap is taken within one spin.", "HSE06's band edges were sought on its k-mesh, at points where the ground state's bands lie at or near their edges, and where its own levels pointed to a narrower gap. So a place that symmetry doesn't fix is usually taken from those bands, and is only rough.", "Excitations within a partly filled d shell can absorb light far below this gap.", "Coordinates of k are in the reciprocal axes of the conventional cell.", "The remaining notes are on the crystal's structure and ground state.", "r²SCAN+U+rVV10 can choose the wrong magnetic order, or give one to a crystal that really has none."], "values": {"band_gap_eV": 2.54, "gap_type": "indirect", "valence_top_at": "Γ", "conduction_bottom_at": "L", "least_direct_gap_eV": 2.72, "least_direct_gap_at": "near k = (0.39, 0.22, 0)", "sizes_of_the_largest_moments_within_atomic_spheres_μB": {"Cr": 2.87, "S": 0.19}}, "structure": {"cell": {"a": 7.228, "c": 6.043}, "sites": [["Cr", "3d", 0.1611, 0.8389, 0], ["S", "1a", 0, 0, 0.2031], ["Br", "1b", "1/3", "2/3", 0.7552], ["Br", "3d", 0.4972, 0.5028, 0.2317], ["Br", "3d", 0.8371, 0.1629, 0.7557]], "relaxed_in": "r²SCAN+U+rVV10 (U = 1 eV on Cr)", "starting_structure": "a calculated one, made by putting other elements into a structure from the Materials Project or the Crystallography Open Database and relaxing it with the learned potential PET-OMat"}, "ground_state": {"method": "r²SCAN+U+rVV10", "program": "dft", "energy_above_hull_meV_per_atom": 24, "band_gap_eV": 1.69, "magnetic_order": "ferromagnetic"}, "notes_on_the_results": {"notes": ["Both edges belong to the majority spin."]}, "run_times": {"this_property": ["HSE06 single point with band energies (11 atoms, 36 k-points, bands at 6 k-points, spin-polarised): 78 s on 16 vCPUs (Intel Xeon)."]}}